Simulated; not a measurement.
{"formula": "Ca2Ag3RuO6", "space_group": "C2/m", "property": "lattice thermal conductivity", "of": {"temperature_K": 600}, "method": {"name": "the phonons' Boltzmann equation with three-phonon, four-phonon and isotope scattering but none by spins, and wave-like tunnelling between branches, on forces from r²SCAN", "program": "The DFT code, phono3py 4.13 and FourPhonon 1.3, with our own scripts for the force constants", "known_error": "In our test of r²SCAN near 300 K on 7 crystals with such strongly damped phonons, it was typically a factor of 1.4 from the measured value, and mostly too low. None of those was a metal or a magnet, or held hydrogen."}, "notes": ["The crystal is taken as perfectly ordered, and any mixing of its elements on one kind of site, as in a solid solution, would usually lower the conductivity, and greatly if their masses differ widely.", "The conductivity is a mean over directions, for the perfect lattice as it is at 0 K, whether or not that survives to this temperature.", "The force constants were fitted to the forces in 58 randomly displaced supercells, with Born charges found by perturbation theory with PBEsol+U, on the crystal as relaxed in that, with a U of 3.5 eV on Ru.", "The forces are those of the antiferromagnetic state that was calculated, at 0 K. Heat that the spins carry is left out, and so is their scattering of phonons. That scattering would lower the lattice's part, above all where the spins are disordered. In our test at 300 K, MnF₂, MnO and MnTe, and NiO and Fe₂O₃ with a U, came out at 0.7 to 1.4 times their measured conductivities, but Cr₂O₃ at 3.4 times.", "The strongest bonds set the cubic forces' share, which says little of a loosely held atom.", "The carriers' medians are weighted by the heat that each mode carries, and that of the free path needn't be the product of the other two. These medians follow whichever modes still carry the heat, so more scattering can raise them.", "Branches are counted from the lowest at each wavevector.", "The phonons' mesh has 810 wavevectors, and a listed mode's share of the heat is that of all its equivalent wavevectors together. The modes nearest Γ also stand for the longer waves that the mesh misses, so their shares, and those of the lowest frequencies, depend on the mesh. The four-phonon rates are sampled at random, so the lifetime and share of a mode that is scattered mostly that way can be far off.", "Tunnelling between branches is in the conductivity, and is left out of the shares of the heat and of the medians.", "An element's sites are numbered in the order in which the structure lists them.", "The heat capacity and the diffusivity too are the vibrations' alone.", "Wavevectors q are in the reciprocal axes of the conventional cell.", "The remaining notes are on the crystal's structure and ground state.", "r²SCAN can choose the wrong magnetic order, or give one to a crystal that really has none."], "caution": "Some of these results are doubtful; see the notes after them.", "values": {"conductivity_W_per_m_K": 3.0, "conductivity_by_axis_W_per_m_K": {"a": 2.5, "b": 2.5, "c": 3.8}, "principal_conductivities_W_per_m_K": [2.5, 2.5, 3.9], "isotopically_pure_conductivity_W_per_m_K": 3.0, "conductivity_in_100_nm_grains_W_per_m_K": 2.5, "conductivity_by_axis_within_one_100_nm_grain_W_per_m_K": {"a": 2.3, "b": 2.2, "c": 3.0}, "frequency_below_which_heat_is_carried_in_100_nm_grains_cm-1": {"50%": 124, "90%": 253}, "percent_of_heat_by_the_lowest_three_branches_in_100_nm_grains": 23, "lattice_thermal_diffusivity_mm2_per_s": 1.1, "isochoric_heat_capacity_MJ_per_m3_K": 2.62, "heat_carriers": {"median_free_path_nm": 5.5, "median_speed_km_per_s": 2.7, "median_lifetime_ps": 2.0, "percent_of_heat_capacity_that_carries_half_the_heat": 2.6}, "frequency_below_which_heat_is_carried_cm-1": {"50%": 110, "90%": 239}, "percent_of_heat_by_frequency_cm-1": {"0 to 50": 35, "50 to 100": 9, "100 to 150": 26, "150 to 200": 11, "200 to 250": 10, "250 to 300": 3, "300 to 350": 1, "over 350": 5}, "percent_of_heat_by_branch": {"1": 26, "2": 7, "3": 2, "4": 1, "5": 1, "6": 4, "7 to 36": 59}, "modes_that_carry_the_most_heat": [{"branch": 1, "at": "q = (1/9, 1/5, 0)", "equivalent_wavevectors": 4, "frequency_cm-1": 19, "speed_km_per_s": 4.4, "lifetime_ps": 39, "percent_of_heat": 5.5}, {"branch": 1, "at": "q = (1/9, 0, 0)", "equivalent_wavevectors": 2, "frequency_cm-1": 16, "speed_km_per_s": 4.9, "lifetime_ps": 50, "percent_of_heat": 5.0}, {"branch": 1, "at": "q = (0, 1/5, 0)", "equivalent_wavevectors": 2, "frequency_cm-1": 10, "speed_km_per_s": 1.5, "lifetime_ps": 140, "percent_of_heat": 1.4}, {"branch": 1, "at": "q = (1/9, 0, −1/9)", "equivalent_wavevectors": 2, "frequency_cm-1": 19, "speed_km_per_s": 2.5, "lifetime_ps": 51, "percent_of_heat": 1.3}, {"branch": 1, "at": "q = (0, 0, 1/9)", "equivalent_wavevectors": 2, "frequency_cm-1": 8, "speed_km_per_s": 1.5, "lifetime_ps": 160, "percent_of_heat": 1.2}, {"branch": 1, "at": "q = (1/9, 2/5, 0)", "equivalent_wavevectors": 4, "frequency_cm-1": 27, "speed_km_per_s": 3.4, "lifetime_ps": 20, "percent_of_heat": 1.2}, {"branch": 2, "at": "q = (1/9, 1/5, 0)", "equivalent_wavevectors": 4, "frequency_cm-1": 25, "speed_km_per_s": 2.4, "lifetime_ps": 26, "percent_of_heat": 1.1}, {"branch": 1, "at": "q = (2/9, 1/5, 0)", "equivalent_wavevectors": 4, "frequency_cm-1": 32, "speed_km_per_s": 3.7, "lifetime_ps": 13, "percent_of_heat": 0.9}], "heat_capacity_weighted_anharmonic_linewidth_percent_of_frequency": 6.1, "that_linewidth_without_four_phonon_scattering_percent": 2.6, "cubic_forces_at_classical_thermal_displacements_percent_of_harmonic": 26, "four_phonon_percent_of_heat_carrying_phonons_scattering": 31, "tunnelling_percent_of_conductivity": 13}, "structure": {"cell": {"a": 5.742, "b": 9.997, "c": 6.536, "beta": 107.53}, "sites": [["Ag", "2a", 0, 0, 0], ["Ag", "4g", 0, 0.3535, 0], ["Ca", "4h", 0, 0.1668, 0.5], ["Ru", "2d", 0, 0.5, 0.5], ["O", "4i", 0.1537, 0, 0.3288], ["O", "8j", 0.0845, 0.3562, 0.3295]], "relaxed_in": "r²SCAN", "starting_structure": "a calculated one from the Alexandria database"}, "ground_state": {"method": "r²SCAN", "program": "dft", "energy_above_hull_meV_per_atom": 0, "magnetic_order": "antiferromagnetic"}, "notes_on_the_results": {"notes": ["The direction of the lowest principal value lies along b.", "The conductivity would be 105% higher without four-phonon scattering, and 1% lower in the relaxation-time approximation. The rise without four-phonon scattering is more than those collisions' share suggests, partly since it rests on modes with little other scattering, which are sampled coarsely.", "Our own correction for the longest sound waves, which phono3py's mesh samples poorly, gives 8% of the conductivity.", "The grains' walls are taken to scatter every phonon. The conductivity in grains includes 0.39 W/(m K) of tunnelling, which was calculated again with the walls' scattering added to the modes' widths. The values by axis within one grain include tunnelling.", "Tunnelling isn't calculated again for the mean values without four-phonon scattering and with one isotope of each element, but is held at 0.39 W/(m K).", "By the fitted force constants, the lowest optical mode at Γ is 34 cm⁻¹, moving the atoms mostly along a, with 79% of its kinetic energy on Ag (79% on Ag2) and 15% on Ca; and the lowest mode of the waves that double the cell, at q = (0, 0, 1/2), is 35 cm⁻¹, moving the atoms mostly along b, with 35% of its kinetic energy on Ru, 33% on O (21% on O2 and 11% on O1) and 28% on Ca. Under 40 cm⁻¹ the fit can be off by tens of cm⁻¹, and can hide a weak instability. A mode can be low because its atoms are heavy, so these shares needn't show which atom is held most loosely.", "At 600 K its phonons are strongly damped. Heat then also shifts their frequencies, which is left out, and can change the value by a third or more.", "A separate calculation of its harmonic spectrum, by frozen waves, found no imaginary mode at its own wavevectors.", "The remaining notes are on the crystal's structure and ground state.", "Without a U, the gap in r²SCAN of a compound with moments on an open d shell can be several times too narrow.", "The ground state leaves out spin–orbit coupling, which is strong on Ru, and can change or remove the moments, and with them the order and any gap."]}, "run_times": {"this_property": ["Drawing of randomly displaced supercells: 2 s on 4 vCPUs (AMD EPYC).", "r²SCAN single point, 62 runs (spin-polarised): from 31 s (72 atoms, 2×2×2 k-mesh) to 2.2 min (120 atoms, 8 k-points) on 16 vCPUs, summing to 65 min.", "PBEsol+U single point (24 atoms, 30 k-points, spin-polarised): 21 s on 4 vCPUs (AMD EPYC).", "PBEsol+U single point, 2 runs (24 atoms, spin-polarised): 26 s (147 k-points) and 35 s (128 k-points) on 16 vCPUs (AMD EPYC).", "PBEsol+U relaxation (24 atoms, 50 k-points, spin-polarised, 5 steps): 19 s on 16 vCPUs (AMD EPYC).", "PBEsol+U single point with band energies, 2 runs (24 atoms, 147 k-points, spin-polarised): 29 s (bands at 16 k-points) and 1.7 min (bands at 129 k-points) on 16 vCPUs (AMD EPYC).", "PBEsol+U DFPT permittivity and Born charges with their ground state (24 atoms, 75 k-points, further k-points of its own for the field's response, spin-polarised): 3.0 min on 16 vCPUs (AMD EPYC).", "phono3py and FourPhonon, phonon Boltzmann transport with three-phonon scattering and randomly sampled four-phonon processes, after a fit of force constants to given forces (12 atoms, 810 three-phonon q-points): 6.5 min on 16 vCPUs (AMD EPYC).", "Together these used 21 vCPU-hours."]}}